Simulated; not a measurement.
{"material": "amorphous Si₅₀Ca₂₉B₂₁ oxynitride with 13% N", "nominal_atomic_percent": {"B": 8.38, "Ca": 11.57, "N": 7.81, "O": 52.3, "Si": 19.94}, "how_its_cells_were_made": "The learned potential PET-MAD-S 1.6 cooled 6 melts of about 99 atoms (starting temperature 3900 to 4400 K) at 110 to 120 K/ps, with its pressure corrected to DFT's, to 45% of their starting temperature, and then to 300 K in a few ps. VASP, in r²SCAN+rVV10 without spin, then relaxed each glass's atoms and volume at 0 K. Springs kept the hot anions from pairing. So fast a quench leaves more disorder than a real glass has, and the composition may really crystallise or unmix.", "cell": "Number 1 of 6. One cell's values scatter about the glass's.", "atoms_in_the_cell": {"B": 8, "Ca": 12, "N": 8, "O": 52, "Si": 20}, "structure": {"method": "A learned potential's quench, last relaxed in r²SCAN+rVV10 by our DFT code.", "cubic_cell_side_angstrom": 11.022, "positions_angstrom": {"B": [[2.66, 5.01, 1.96], [2.16, 5.83, 4.07], [6.39, 6.91, 3.56], [4.44, 9.46, 0.46], [8.33, 10.83, 8.61], [8.58, 3.65, 7.11], [5.29, 4.99, 10.03], [6.86, 2.19, 0.65]], "Ca": [[4.94, 0.89, 6.09], [9.27, 7.78, 10.97], [6.43, 8.29, 8.53], [0.3, 10.16, 4.54], [4.78, 4.28, 4.0], [8.2, 4.27, 2.24], [3.47, 0.5, 2.78], [6.84, 9.61, 1.79], [3.88, 8.25, 3.12], [9.49, 2.36, 9.71], [2.37, 9.35, 9.84], [10.49, 9.38, 7.97]], "N": [[6.11, 7.41, 2.26], [4.84, 3.64, 10.3], [5.19, 6.02, 0.02], [4.71, 9.9, 10.17], [1.71, 4.9, 3.04], [1.59, 4.68, 9.1], [8.8, 2.3, 7.39], [6.98, 5.65, 3.93]], "O": [[7.99, 2.77, 0.31], [3.79, 4.19, 1.9], [4.59, 10.09, 4.48], [1.32, 7.11, 7.68], [10.23, 6.09, 6.57], [1.16, 2.36, 2.38], [3.46, 6.2, 4.0], [5.24, 1.22, 8.81], [3.65, 1.76, 0.92], [3.0, 6.97, 9.59], [8.8, 4.64, 8.13], [1.4, 10.59, 8.37], [2.33, 1.49, 6.69], [1.85, 9.24, 2.74], [7.08, 10.48, 9.11], [9.41, 0.09, 9.32], [5.9, 7.74, 4.64], [3.7, 2.37, 4.66], [10.11, 3.88, 3.13], [3.66, 8.26, 0.62], [3.46, 5.71, 7.34], [9.13, 7.42, 8.66], [6.39, 0.96, 0.16], [5.63, 5.03, 6.07], [8.74, 9.88, 0.7], [0.85, 2.72, 10.85], [10.86, 0.51, 6.61], [1.86, 0.57, 4.34], [6.52, 1.48, 4.6], [0.51, 2.2, 8.44], [7.21, 9.95, 4.25], [8.5, 10.64, 7.22], [0.55, 8.82, 0.27], [2.85, 2.14, 9.29], [2.56, 5.98, 1.0], [1.05, 3.06, 4.88], [5.89, 9.55, 6.67], [9.09, 0.69, 4.94], [8.08, 4.12, 5.9], [4.56, 3.28, 7.6], [6.0, 2.88, 1.58], [8.18, 0.58, 2.56], [1.51, 0.15, 0.94], [10.56, 10.24, 2.42], [6.94, 8.08, 10.81], [4.69, 10.03, 1.64], [1.31, 6.3, 5.06], [0.05, 8.52, 5.97], [5.66, 5.39, 8.74], [7.97, 5.96, 0.77], [7.64, 6.56, 6.7], [10.18, 1.25, 0.91]], "Si": [[2.2, 1.93, 5.09], [1.1, 0.93, 7.6], [4.81, 4.88, 7.43], [0.61, 3.6, 3.37], [5.88, 9.31, 5.09], [4.37, 2.56, 9.05], [0.5, 7.01, 6.24], [2.26, 5.99, 8.44], [6.6, 6.81, 0.75], [0.77, 1.62, 1.02], [1.52, 3.09, 9.4], [9.38, 0.0, 1.57], [3.64, 6.73, 0.06], [4.49, 3.07, 0.91], [9.0, 6.2, 7.6], [7.18, 5.43, 5.57], [0.9, 9.71, 1.56], [7.67, 0.51, 4.14], [5.81, 0.12, 9.91], [9.25, 0.96, 6.55]]}}, "density": {"method": "The volume that VASP's r²SCAN+rVV10 gave after the learned potential's quench.", "known_error": "It was 4% from the measured density (root mean square) in 45 oxide glasses and dense films.", "g_per_cm3": 2.57}, "thermal_conductivity": {"method": "Calculated by the harmonic theory of Allen and Feldman, in r²SCAN+rVV10 without spin, by our plane-wave PAW DFT code. That relaxed the cell's atoms again at its volume, to 0.003 eV/Å, and found its force constants by perturbation theory, at 500 eV and Γ. They were interpolated to 4×4×4 wavevectors, with the long-ranged forces of the Born charges. A mode's diffusivity sums its couplings to the others by the heat flux, and we gave that sum's delta function a Gaussian's standard deviation of 1.4 meV, which is four spacings of the lower half of the modes. The modes have Bose–Einstein statistics, and the structure is frozen at every temperature. Anharmonicity, the long free paths of sound waves, any electrons' heat and a film's interfaces are left out.", "known_error": "It usually reads low, and it failed its check on films. For about 55 bulk oxide glasses at room temperature, it gave a median 0.8 of the measured value, and 0.65 to 1.1 for eight in ten. About a quarter of those were measured as diffusivities, which we multiplied by our own heat capacities. For 19 oxide and nitride films the median was 0.8 too, but that range was 0.5 to 1.6, and it predicted the changes between one laboratory's films no better than assuming none. In–Zn and In–Ga–Zn oxides read 0.45 to 0.75, and no oxide of Hf or Zr could be checked. Other temperatures are nearly unchecked, and the cold values can be much lower still, as Si₃N₄'s was at 100 K.", "at_300_k_w_per_m_k": 0.784, "along_x_y_and_z_at_300_k_w_per_m_k": [0.76, 0.711, 0.882], "by_temperature_w_per_m_k": {"100 K": 0.416, "150 K": 0.565, "200 K": 0.664, "250 K": 0.733, "300 K": 0.784, "400 K": 0.853, "500 K": 0.896, "600 K": 0.924}}, "dielectric_response": {"method": "Perturbation theory in r²SCAN+rVV10 by our DFT code, on a shifted 2×2×2 mesh, with the ions' part from the harmonic modes at Γ. One soft mode can dominate that part in a cell.", "known_error": "These weren't themselves checked against measurements. In 356 oxide cells both constants were a median 2% above those of a method in VASP, whose static constant erred by about 25% against measured oxides. That one was 1.6 to 1.8 times too high for five of nine films with much La or Zr, and only 0.4 to 0.6 of the four highest measured constants, those of Nb₂O₅, SrTa₂O₆, LaLuO₃ and a bismuth borate.", "electronic_dielectric_constant": 2.65, "static_dielectric_constant": 7.44, "mean_born_charges_e": {"B": 2.07, "Ca": 2.36, "N": -2.04, "O": -1.76, "Si": 3.15}}, "run_times": ["r²SCAN+rVV10 relaxation, perturbation theory with a field and Allen–Feldman sums in our DFT code (100 atoms): 393 s on 16 vCPUs (AMD EPYC)."]}